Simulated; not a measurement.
{"formula": "Cu12Sb4S13", "space_group": "I-43m", "property": "relaxed structure and ground state", "method": {"name": "r²SCAN+D3", "program": "dft", "in_general": "The crystal is relaxed with density functional theory in a plane-wave PAW code, using r²SCAN+D3, with spin. That is r²SCAN, a meta-GGA functional, with the D3(BJ) correction for dispersion forces. DFT starts from a learned potential's guess (PET-MAD or PET-OMat) where that lies near the starting structure, and from the starting structure too where the guess goes far. A few collinear magnetic orders are tried wherever a moment survives, and the relaxation keeps the starting symmetry unless such an order lowers it. All this is at 0 K, for perfectly ordered crystals, without zero-point energy, spin–orbit coupling or a Hubbard U. D3 adds an attraction between pairs of atoms, whose strength goes by their elements and their numbers of neighbours. It is used with Becke–Johnson damping and without its three-body term. D4 has one, but its pair terms differ too, since they depend on charges and have other fitted numbers. In the binding between layers, chains or molecules, that difference outweighed the triples in about half of 38 crystals that we compared. For some elements the pairs' strength can change abruptly with the number of neighbours, which put steps of up to 75 meV per atom in the energies of their measured crystals as we scaled the cells. Such steps turned up with Cr, Mn, Fe, Co, Ni, Ge, Mo, Tc, Ru, Pd, In, Sn, W, Re, Tl and Pb, though seldom with some of them.", "caveats": ["The ground state's runs didn't search the filling of the open d or f shell, so a state of lower energy, perhaps with a gap, may have been missed."]}, "structure": {"cell": {"a": 10.228}, "sites": [["Cu", "12d", 0.25, 0.5, 0], ["Cu", "12e", 0.2219, 0, 0], ["Sb", "8c", 0.2269, 0.2269, 0.2269], ["S", "2a", 0, 0, 0], ["S", "24g", 0.1166, 0.1166, 0.6351]], "relaxed_in": "r²SCAN+D3", "starting_structure": "a measured one from the Crystallography Open Database", "before_relaxation": {"space_group": "I-43m", "cell": {"a": 10.329}, "sites": [["Cu", "12d", 0.25, 0.5, 0], ["Cu", "12e", 0.2178, 0, 0], ["Sb", "8c", 0.2313, 0.2313, 0.2313], ["S", "2a", 0, 0, 0], ["S", "24g", 0.116, 0.116, 0.6369]]}}, "values": {"volume_Å3_per_atom": 18.45, "density_g_per_cm3": 5.17, "formation_energy_eV_per_atom": -0.297, "band_gap_eV": 0.0, "magnetic_order": "ferromagnetic", "net_spin_moment_μB_per_formula_unit": 1.95, "largest_atomic_spin_moment_μB": 0.15}, "measured": ["Measured at 295 K: a = 10.329 Å (Pfitzner et al., Acta Crystallographica B, 1997; COD 2101864). The relaxed volume is 2.9% smaller. In the measured cell, the relaxed fractional coordinates put every atom within 0.08 Å of its measured place."], "notes_on_the_results": {"notes": ["Relaxed Cu₁₂Sb₄S₁₃: space group I-43m, 29 atoms in the primitive cell, 18.45 Å³ per atom, 5.17 g/cm³", "Neighbours: Cu1 has 4 S at 2.28 Å [CuS₄ tetrahedron]. Cu2 has 3 S (2 at 2.23 and 1 at 2.27 Å) [distorted CuS₃ trigonal plane]. Sb has 3 S at 2.45 Å [SbS₃ trigonal pyramid]. S1 has 6 Cu at 2.27 Å. S2 has 3 Cu (1 at 2.23 and 2 at 2.28 Å) and 1 Sb at 2.45 Å. The shortest Cu–Cu distance is 3.21 Å and Cu–Sb 3.28 Å.", "Formation energy: −0.297 eV per atom, from fcc Cu (space group Fm-3m), rhombohedral Sb (space group R-3m) and orthorhombic S₈ (space group Fddd).", "Magnetism: ferromagnetic, with a net moment of 1.95 μB per formula unit (μ₀M = 0.043 T). The moments within atomic spheres, whose radii are about 0.4 of each atom's shortest bond and so grow with it, are Cu1 0.15, Cu2 0.04, S2 0.04 μB. DFT often gives a metal weak moments that the real one lacks, so these may not be real.", "This is the lowest state found from 14 collinear starts. On the structure relaxed from parallel spins, rougher runs with fewer k-points give the states these energies in meV per magnetic atom: parallel, 0; no moments, +4.3. With the full k-points, and relaxed only where that promised a gain, the best other state lies 5.4 meV per magnetic atom higher. The atoms that count as magnetic here are half of the Cu.", "Band gap (r²SCAN+D3): none, so it is a metal. Its Fermi level lies about 0.2 eV below a gap of about 1.2 eV, with 2 holes between them for every 29 atoms. The density of states at the Fermi level, averaged over about 0.1 eV, is 0.60 per eV per atom. Its spin polarisation is 62%, in favour of the minority spin. It is on the verge of being a half-metal, and isn't counted as one: the majority spin has a gap of 1.43 eV, with the Fermi level within 0.05 eV of its lower edge."]}, "run_times": {"this_calculation": ["r²SCAN+D3 single point, 7 runs (29 atoms): from 45 s (4×4×4 k-mesh, light settings) to 3.1 min (3×3×3 k-mesh, spin-polarised, light settings) on 4 vCPUs (Intel Xeon), summing to 14 min.", "r²SCAN+D3 single point, 15 runs: from 17 s (29 atoms, 6×6×6 k-mesh) to 5.3 min (29 atoms, 3×3×3 k-mesh, spin-polarised, light settings) on 16 vCPUs, summing to 31 min.", "r²SCAN+D3 relaxation (29 atoms, 5×5×5 k-mesh, spin-polarised, 5 steps): 2.6 min on 16 vCPUs (AMD EPYC).", "r²SCAN+D3 single point with band energies, 3 runs (29 atoms, 6×6×6 k-mesh, spin-polarised): from 93 s (bands at 29 k-points) to 3.1 min (bands at 31 k-points) on 16 vCPUs (AMD EPYC), summing to 6.3 min.", "s-dftd3, D3 dispersion energies at several volumes (29 atoms): 1 s on 4 vCPUs (Intel Xeon).", "Together these used 12 vCPU-hours."]}}